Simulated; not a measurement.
{"title": "On ZnF₂(110), one Zn atom takes 2 hfac in exchange for the surface's halide", "sort": "ligand exchange", "process": "A model of a step in thermal atomic layer etching. Materials and reagents are varied systematically, so this pair needn't be a known or workable etch.", "surface": "ZnF₂(110). The reacting atom is one of the top Zn atoms, chosen for its low coordination. It starts with 5 F as neighbours, of which no F is terminal.", "notation": "Each energy is that of its equation's right side less the left, so it's negative where energy is released. What isn't in square brackets is a gas. hfac is hexafluoroacetylacetonate.", "series": [{"series": "On fluorides and fluorinated surfaces, a metal atom takes 2 hfac in exchange for the surface's halide", "what_changes": "the surface", "here": "ZnF₂(110)"}, {"series": "On surfaces of ZnF₂, a metal atom takes 2 hfac in exchange for the surface's halide", "what_changes": "the face or the site", "here": "ZnF₂(110)"}, {"series": "On the (110) face of a rutile difluoride, a metal atom takes 2 hfac in exchange for the surface's halide", "what_changes": "the compound", "here": "ZnF₂"}, {"series": "On ZnF₂(110), one Zn atom takes 2 of an anionic ligand in exchange for the surface's halide", "what_changes": "the ligand", "here": "hfac"}, {"series": "On ZnF₂(110), one Zn atom takes one hfac after another", "what_changes": "their number", "here": 2}, {"series": "On fluorides and fluorinated surfaces, a metal atom takes as many hfac as its valence", "what_changes": "the surface", "here": "ZnF₂(110)"}], "method": {"slab": "The slab was cut from the crystal, at r²SCAN+rVV10's lattice, as a stoichiometric and nonpolar one whose ending the learned potential PET-MAD chose. Both its sides were relaxed in r²SCAN+rVV10 before its lowest atoms were held. For this record DFT relaxed all but the 40 held atoms of the slab's 144 (Zn₄₈F₉₆), in a periodic cell of 13.24 by 14.13 Å at 62° (1.65 nm²) that is 30 Å high.", "dft": "Plane-wave PAW DFT in our DFT code, with a cutoff of 570 eV (around which the plane waves fade out), the Γ point alone, Gaussian smearing of 0.02 eV and a dipole correction. Each gas is one molecule in a box, at the same cutoff. Structures were converged on r²SCAN+rVV10's own forces, to 0.03 eV/Å unless a doubt says otherwise, by our optimiser, in which a learned potential only chooses the next point. Each energy is then a single point with a search for lower electronic states, magnetic ones included. The values in HSE06-D3(BJ), rev-vdW-DF2, RPBE and ωB97M-V are such single points on r²SCAN+rVV10's structures, and not those methods' own minima or saddles. RPBE has no dispersion term, so can put a state that dispersion binds, as it does a large adsorbed molecule, far too high.", "search": "Each changed surface was searched with the potential PET-MAD-S 1.6, learned from r²SCAN without spin, with D3(BJ) added, in 144 to 624 relaxations from random starts, short hot dynamics, ligands placed anew and hops of anions. Only forms in which every ligand is whole and bonded to the reacting atom, and no other metal atom has moved by over 1.6 Å, were counted. Those counts include a deeper search, from new starts and with more moves of anions, for the surface with 2 hfac on its Zn atom and 2 F fewer and the surface without its Zn atom and 2 F. The vacancy was also searched without the limit on moves. More starts were then made from these states' forms and their relatives' (with other ligands, or more or fewer, on this slab or a like one), and most were first relaxed and ranked with a second learned potential. Such a start led DFT to the given form of [the surface with 2 hfac on its Zn atom and 2 F fewer]. This record's counts and times leave out that ranking, and the starts that weren't kept. Molecules' shapes and spins were searched with the learned potential OrbMol-v2. DFT relaxed the lowest one or few of each, and its own lowest is given. A lower form may exist.", "crystal": "The bulk crystal is ZnF₂ in the space group P4_2/mnm, relaxed in r²SCAN+rVV10, with a 5×5×7 mesh of k-points."}, "known_errors": ["This sort missed our check against the temperatures at which chlorosilanes and TiCl₄ begin to etch fluoride powders, which tests only an order. Over 17 cases, the energy of an atom's whole removal from one flat face in r²SCAN+rVV10 put 28 of 38 like pairs (74%) in the measured order, where the mark was 75% and chance gives 50%. Those cases rest on seven slabs, and no other ligand or sort of surface was tested.", "A search with twice the effort and another seed led DFT to a form of one of the changed surfaces over 0.1 eV lower in 11 of 46 repeated cases (by up to 1.33 eV). Those repeats were made without any deeper search. On halides, slabs with 1.5 to 2.1 times the atoms changed 12 cases' energies by 0.076 eV on average (2.1% of their mean size), and by at most 0.22. VASP, on the same structures and where it found the same total moments, changed 26 cases' energies by 0.035 eV on average (1.3% of their mean size), and by at most 0.18. A finer k-mesh changed 24 cases' energies by 0.007 eV on average (0.2% of their mean size), and by at most 0.08.", "With two or more ligands on the atom, one search alone can miss a far lower form. ", "Molecules and crystals passed our check of the changes between like cases, against measured or tabulated enthalpies, which include the vibrations that these energies lack. r²SCAN+rVV10's mean errors, with their shares of the enthalpies' mean size, were 0.17 eV (5%) for 19 sublimations of halides, 0.10 eV (9%) for 13 gaseous dimers and adducts, 0.31 eV (33%) for 9 gas reactions that each exchange two to four F for Cl (half of it from InF₃ alone) and 0.33 eV (35%) for 4 reactions that form gaseous acetylacetonates. In the first two groups its values mostly lie above the enthalpies. On r²SCAN+rVV10's structures the four shares were 4, 8, 50 and 52% in HSE06-D3(BJ); 11, 10, 39 and 46% in rev-vdW-DF2; 43, 42, 41 and 53% in RPBE; 4, 5, 35 and 24% in ωB97M-V.", "Energies are electronic ones, extrapolated to no smearing, with no zero-point, thermal or entropy terms and no spin–orbit coupling. They hold for this slab and coverage, and the slab's size wasn't varied for this case.", "These are differences between minima. No barrier was calculated, nor any decomposition of the ligands, and each gas is the one written molecule, though some would condense or form larger ones."], "doubts": ["Some of these results are doubtful; see the notes after them."], "values": [{"quantity": "energy to take up the last ligand from its acid", "definition": "[the surface with 1 hfac on its Zn atom and 1 F fewer] + Hhfac → [the surface with 2 hfac on its Zn atom and 2 F fewer] + HF", "eV": {"r²SCAN+rVV10": 0.23, "HSE06-D3(BJ)": 0.51, "rev-vdW-DF2": 0.42, "RPBE": 1.71, "ωB97M-V": 0.19}, "agreement": "The 4 methods with dispersion agree on the sign, and span 0.32 eV, or 139% of r²SCAN+rVV10's value. RPBE, without dispersion, has the same sign as r²SCAN+rVV10."}, {"quantity": "energy for the atom to leave with its ligands", "definition": "[the surface with 2 hfac on its Zn atom and 2 F fewer] → [the surface without its Zn atom and 2 F] + Zn(hfac)₂", "eV": {"r²SCAN+rVV10": 3.11, "HSE06-D3(BJ)": 2.16, "rev-vdW-DF2": 1.93, "RPBE": -1.45, "ωB97M-V": 2.92}, "agreement": "The 4 methods with dispersion agree on the sign, and span 1.18 eV, or 38% of r²SCAN+rVV10's value. RPBE, without dispersion, has the opposite sign to r²SCAN+rVV10."}, {"quantity": "energy for the atom to leave as its plain halide", "definition": "[the starting surface] → [the surface without its Zn atom and 2 F] + ZnF₂", "eV": {"r²SCAN+rVV10": 4.03, "HSE06-D3(BJ)": 3.59, "rev-vdW-DF2": 3.09, "RPBE": 1.83, "ωB97M-V": 3.85}, "agreement": "The 4 methods with dispersion agree on the sign, and span 0.94 eV, or 23% of r²SCAN+rVV10's value. RPBE, without dispersion, has the same sign as r²SCAN+rVV10."}, {"quantity": "energy of the whole removal from this site", "definition": "[the starting surface] + 2 Hhfac → [the surface without its Zn atom and 2 F] + Zn(hfac)₂ + 2 HF", "eV": {"r²SCAN+rVV10": 2.7, "HSE06-D3(BJ)": 2.28, "rev-vdW-DF2": 2.09, "RPBE": 1.11, "ωB97M-V": 2.52}, "agreement": "The 4 methods with dispersion agree on the sign, and span 0.61 eV, or 23% of r²SCAN+rVV10's value. RPBE, without dispersion, has the same sign as r²SCAN+rVV10."}, {"quantity": "energy of the vacancy's healing", "definition": "[the surface without its Zn atom and 2 F] → [the surface without its Zn atom and 2 F, with its other metal atoms free to change sites]", "eV": {"HSE06-D3(BJ)": -0.65, "rev-vdW-DF2": -0.64, "RPBE": -0.57, "ωB97M-V": -0.68}}, {"quantity": "energy of the whole removal from the bulk crystal", "definition": "[one Zn atom's share of the bulk crystal] + 2 Hhfac → Zn(hfac)₂ + 2 HF", "eV": {"r²SCAN+rVV10": 1.52, "HSE06-D3(BJ)": 1.27, "rev-vdW-DF2": 1.16, "RPBE": 0.55, "ωB97M-V": 1.4}, "agreement": "The 4 methods with dispersion agree on the sign, and span 0.36 eV, or 24% of r²SCAN+rVV10's value. RPBE, without dispersion, has the same sign as r²SCAN+rVV10."}], "notes": ["In the search for the surface with 2 hfac on its Zn atom and 2 F fewer, the learned potential met a form 1.25 eV below the given one, in which a ligand was no longer bonded to the reacting atom, and which DFT didn't calculate. That form was passed over, so the state may be metastable.", "The energies of leaving and removal are to the vacancy at the atom's own site. Adding the energy of healing gives them once its neighbours have moved."], "states": {"about": "All of these are r²SCAN+rVV10's, unless a key names another method. An atom's number is its place in the cell, and a bonded neighbour is any atom within about 1.3 times the sum of the covalent radii. A slab's gap and edges are those of the whole thin slab at its k-points, surface states and underside included, so they aren't the material's own. Where a molecule has no bound empty level, its LUMO is a state of its box. The dipole is the whole cell's, and is positive where its positive end is on top. Numbers differ from state to state. Positions are those of the reacting atom, its ligands and their bonded neighbours, or of the atoms around a vacancy, with the vacuum along +z.", "each": [{"state": "the starting surface", "formula": "Zn₄₈F₉₆", "bonded_neighbours_Å": {"Zn43": "F87 1.96, F100 2.00, F120 2.00, F97 2.00, F123 2.00"}, "bonds_that_tie_it_to_the_surface_Å": {"Zn43": [1.96, 2.0, 2.0, 2.0, 2.0]}, "bader_charges_e": {"Zn43": 1.52}, "gap_eV": {"r²SCAN+rVV10": 3.79, "HSE06-D3(BJ)": 5.55}, "band_edges_from_the_vacuum_eV": {"r²SCAN+rVV10": {"highest_filled": -8.34, "lowest_empty": -4.55}, "HSE06-D3(BJ)": {"highest_filled": -9.63, "lowest_empty": -4.08}}, "dipole_e_Å": -0.05, "positions_Å": "Zn43 9.98 6.24 13.81; F87 9.83 6.24 11.85; F97 11.22 4.68 13.87; F100 11.22 7.80 13.88; F120 8.77 4.68 14.12; F123 8.77 7.80 14.12"}, {"state": "the surface with 1 hfac on its Zn atom and 1 F fewer", "formula": "Zn₄₈C₅HO₂F₁₀₁", "other_starts_relaxed_by_dft_lie_higher_by_eV": [0.26, 0.46, 0.53], "bonded_neighbours_Å": {"Zn43": "O156 1.98, F87 2.01, F100 2.03, F97 2.04, F123 2.07, F120 2.08"}, "bonds_that_tie_it_to_the_surface_Å": {"Zn43": [2.01, 2.03, 2.04, 2.07, 2.08]}, "ligands'_bonds_to_metal_atoms_Å": ["hfac: O144–Zn36 2.12, O144–Zn38 2.07, O156–Zn43 1.98"], "rise_from_its_starting_place_Å": 0.12, "bader_charges_e": {"Zn43": 1.54, "O144": -1.25, "O156": -1.2, "sum over the ligands": -0.76}, "gap_eV": {"r²SCAN+rVV10": 3.12, "HSE06-D3(BJ)": 4.03}, "dipole_e_Å": 0.38}, {"state": "the surface with 2 hfac on its Zn atom and 2 F fewer", "formula": "Zn₄₈C₁₀H₂O₄F₁₀₆", "other_starts_relaxed_by_dft_lie_higher_by_eV": [0.27, 0.49, 0.5, 0.58], "bonded_neighbours_Å": {"Zn43": "O143 1.97, F100 1.99, F97 1.99, F122 2.02, F87 2.10"}, "bonds_that_tie_it_to_the_surface_Å": {"Zn43": [1.99, 1.99, 2.02, 2.1]}, "ligands'_bonds_to_metal_atoms_Å": ["hfac: O143–Zn43 1.97, O155–Zn44 1.93", "hfac: O157–Zn42 1.97, O169–Zn36 2.20, O169–Zn42 2.30, O169–Zn43 2.33"], "rise_from_its_starting_place_Å": 0.24, "bader_charges_e": {"Zn43": 1.52, "O143": -1.24, "O155": -1.22, "O157": -1.17, "O169": -1.24, "sum over the ligands": -1.46}, "gap_eV": {"r²SCAN+rVV10": 2.44, "HSE06-D3(BJ)": 3.28}, "band_edges_from_the_vacuum_eV": {"r²SCAN+rVV10": {"highest_filled": -6.97, "lowest_empty": -4.53}, "HSE06-D3(BJ)": {"highest_filled": -7.46, "lowest_empty": -4.18}}, "dipole_e_Å": 0.15, "positions_Å": "Zn36 6.68 4.52 13.73; Zn42 10.07 3.09 13.97; Zn43 10.14 6.34 14.04; Zn44 9.97 9.39 13.89; F87 9.80 6.20 11.98; F97 11.21 4.69 13.71; F100 11.31 7.88 13.57; F122 8.67 7.71 13.89; O143 10.55 6.40 15.97; C144 11.30 6.86 16.87; C145 12.00 5.79 17.73; F146 13.20 6.19 18.17; F147 11.23 5.53 18.82; F148 12.15 4.64 17.07; C149 11.49 8.18 17.28; C150 10.82 9.26 16.72; C151 11.06 10.65 17.33; F152 10.26 10.82 18.40; F153 10.74 11.63 16.45; F154 12.31 10.84 17.73; O155 9.96 9.21 15.81; H156 12.19 8.37 18.08; O157 10.40 2.60 15.85; C158 9.85 2.98 16.89; C159 10.25 2.17 18.15; F160 9.88 2.78 19.28; F161 9.62 0.99 18.09; F162 11.55 1.95 18.18; C163 8.89 4.01 17.04; C164 8.38 4.75 16.02; C165 7.37 5.83 16.47; F166 6.50 6.12 15.41; F167 7.95 6.97 16.79; F168 6.60 5.43 17.47; O169 8.63 4.71 14.73; H170 8.53 4.21 18.03"}, {"state": "Hhfac", "formula": "C₅H₂O₂F₆", "bonded_neighbours_Å": {"H1": "O14 1.01"}, "bader_charges_e": {"H1": 0.65, "O14": -1.16}}, {"state": "HF", "formula": "HF", "bonded_neighbours_Å": {"H1": "F2 0.92"}, "bader_charges_e": {"H1": 0.72, "F2": -0.72}}, {"state": "the surface without its Zn atom and 2 F", "formula": "Zn₄₇F₉₄", "other_starts_relaxed_by_dft_lie_higher_by_eV": [0.1, 0.11], "bonded_neighbours_Å": {"F86": "Zn15 1.92, Zn17 1.93", "F96": "Zn42 1.90, Zn22 1.92", "F99": "Zn24 1.90, Zn43 1.91", "F119": "Zn42 1.91, Zn36 1.92", "Zn43": "F128 1.88, F99 1.91, F90 1.99, F124 2.08, F102 2.10", "Zn36": "F131 1.91, F119 1.92, F121 1.96, F118 2.06, F120 2.14", "Zn38": "F128 1.93, F132 1.93, F131 1.95, F123 2.15, F122 2.17, F121 2.22", "Zn22": "F127 1.92, F96 1.92, F97 1.97, F94 2.00, F95 2.18"}, "gap_eV": {"r²SCAN+rVV10": 3.79, "HSE06-D3(BJ)": 5.56}, "dipole_e_Å": 0.13, "positions_Å": "Zn22 13.20 4.50 13.74; Zn36 6.74 4.86 13.82; Zn38 6.72 7.88 14.09; Zn43 10.00 9.27 13.84; F86 9.79 6.23 11.87; F96 11.29 4.52 13.95; F99 11.41 7.98 13.91; F119 8.34 4.06 14.52"}, {"state": "Zn(hfac)₂", "formula": "ZnC₁₀H₂O₄F₁₂", "bonded_neighbours_Å": {"Zn1": "O2 1.93, O14 1.93, O28 1.93, O16 1.93"}, "bader_charges_e": {"Zn1": 1.41, "O2": -1.19, "O14": -1.19, "O16": -1.19, "O28": -1.19}, "homo_lumo_gap_eV": {"r²SCAN+rVV10": 3.37, "HSE06-D3(BJ)": 4.3}, "positions_Å": "Zn1 8.50 9.06 11.24; O2 8.10 10.67 12.22; C3 7.67 10.63 13.41; C4 7.42 12.04 14.00; F5 6.97 12.00 15.26; F6 8.56 12.74 13.98; F7 6.52 12.68 13.25; C8 7.42 9.52 14.21; C9 7.62 8.21 13.77; C10 7.32 7.05 14.73; F11 6.88 7.47 15.93; F12 6.38 6.25 14.20; F13 8.42 6.32 14.93; O14 8.04 7.82 12.65; H15 7.06 9.67 15.22; O16 10.29 8.91 10.52; C17 10.50 8.73 9.29; C18 12.00 8.65 8.95; F19 12.61 9.78 9.31; F20 12.56 7.64 9.63; F21 12.23 8.45 7.65; C22 9.57 8.60 8.26; C23 8.20 8.66 8.47; C24 7.26 8.50 7.26; F25 6.45 7.45 7.45; F26 7.92 8.32 6.11; F27 6.50 9.60 7.13; O28 7.57 8.83 9.55; H29 9.94 8.44 7.26"}, {"state": "ZnF₂", "formula": "ZnF₂", "bonded_neighbours_Å": {"Zn1": "F3 1.71, F2 1.71"}, "bader_charges_e": {"Zn1": 1.36, "F3": -0.68}}, {"state": "the surface without its Zn atom and 2 F, with its other metal atoms free to change sites", "formula": "Zn₄₇F₉₄", "other_starts_relaxed_by_dft_lie_higher_by_eV": [0.11], "bonded_neighbours_Å": {"Zn38": "F122 1.93, F86 1.97, F96 2.01, F120 2.03, F131 2.03", "F86": "Zn38 1.97, Zn15 2.03, Zn17 2.03", "F96": "Zn42 1.98, Zn38 2.01, Zn22 2.12", "F120": "Zn24 2.03, Zn43 2.03, Zn38 2.03", "Zn43": "F122 1.93, F90 1.97, F101 2.01, F120 2.03, F123 2.03", "Zn42": "F82 1.96, F96 1.98, F115 2.00, F93 2.01, F131 2.02", "Zn24": "F128 1.94, F127 1.94, F120 2.03, F98 2.03, F99 2.14, F97 2.14", "Zn36": "F119 1.88, F130 1.91, F117 2.01, F118 2.07, F131 2.07"}, "gap_eV": {"r²SCAN+rVV10": 3.79, "HSE06-D3(BJ)": 5.55}, "dipole_e_Å": 0.3}]}, "notes_on_the_results": {"doubts": ["The relaxation of Zn(hfac)₂ ran out of steps, with a largest force of 0.05 eV/Å."]}, "run_times": ["r²SCAN+rVV10 relaxation in our DFT code, with the learned potential PET-MAD choosing the steps, 15 runs (141 to 170 atoms): 34 to 212 s each on 16 vCPUs (AMD EPYC, AMD EPYC 9755).", "r²SCAN+rVV10 single point in our DFT code, with a search for lower electronic states, 15 runs (141 to 170 atoms): 64 to 240 s each on 16 vCPUs (AMD EPYC, AMD EPYC 9755).", "search for low forms with the learned potential PET-MAD and D3(BJ), 6 runs (141 to 170 atoms): 1,638 to 7,460 s each on 16 vCPUs (AMD EPYC, Intel Xeon).", "search for low forms with the learned potential PET-MAD and D3(BJ), 2 runs (141 to 144 atoms): 1,988 to 2,667 s each on 32 vCPUs (AMD EPYC, Intel Xeon).", "rev-vdW-DF2 single point in our DFT code, with a search for lower electronic states, 5 runs (141 to 170 atoms): 45 to 206 s each on 16 vCPUs (AMD EPYC, AMD EPYC 9755).", "RPBE single point in our DFT code, with a search for lower electronic states, 5 runs (141 to 170 atoms): 33 to 145 s each on 16 vCPUs (AMD EPYC, AMD EPYC 9755).", "HSE06-D3(BJ) single point in our DFT code, with a search for lower electronic states, 3 runs (141 to 157 atoms): 16 to 20 s each on one H200.", "ωB97M-V single point in our DFT code, with a search for lower electronic states, 3 runs (141 to 157 atoms): 42 to 62 s each on one H200.", "HSE06-D3(BJ) single point in our DFT code, with a search for lower electronic states, 2 runs (141 to 170 atoms): 18 to 21 s each on one H100.", "ωB97M-V single point in our DFT code, with a search for lower electronic states, 2 runs (141 to 170 atoms): 42 to 58 s each on one H100.", "search for a molecule's low forms with the learned potential OrbMol-v2, 4 runs (2 to 29 atoms): 10 to 498 s each on 8 vCPUs (AMD EPYC).", "r²SCAN+rVV10 relaxation of a molecule in our DFT code, with the learned potential OrbMol-v2 choosing the steps, 4 runs (2 to 29 atoms): 12 to 908 s each on 16 vCPUs (AMD EPYC).", "r²SCAN+rVV10 single point of a molecule in our DFT code, with a search for lower electronic states, 2 runs (15 to 29 atoms): 29 to 57 s each on 16 vCPUs (AMD EPYC).", "rev-vdW-DF2 single point of a molecule in our DFT code, with a search for lower electronic states, 2 runs (15 to 29 atoms): 20 to 35 s each on 16 vCPUs (AMD EPYC).", "RPBE single point of a molecule in our DFT code, with a search for lower electronic states, 2 runs (15 to 29 atoms): 13 to 22 s each on 16 vCPUs (AMD EPYC).", "HSE06-D3(BJ) single point of a molecule in our DFT code, with a search for lower electronic states (15 atoms): 19 s on one H200.", "ωB97M-V single point of a molecule in our DFT code, with a search for lower electronic states, 2 runs (15 to 29 atoms): 22 to 43 s each on one H200.", "r²SCAN+rVV10 single point of a molecule in our DFT code, with a search for lower electronic states, 2 runs (2 to 3 atoms): 30 to 32 s each on 8 vCPUs (AMD EPYC).", "rev-vdW-DF2 single point of a molecule in our DFT code, with a search for lower electronic states, 2 runs (2 to 3 atoms): 16 to 18 s each on 8 vCPUs (AMD EPYC).", "RPBE single point of a molecule in our DFT code, with a search for lower electronic states, 2 runs (2 to 3 atoms): 9 to 10 s each on 8 vCPUs (AMD EPYC).", "HSE06-D3(BJ) single point of a molecule in our DFT code, with a search for lower electronic states, 2 runs (2 to 3 atoms): 19 to 22 s each on 8 vCPUs (AMD EPYC).", "ωB97M-V single point of a molecule in our DFT code, with a search for lower electronic states, 2 runs (2 to 3 atoms): 60 to 66 s each on 8 vCPUs (AMD EPYC).", "HSE06-D3(BJ) single point of a molecule in our DFT code, with a search for lower electronic states (29 atoms): 16 s on one H100.", "r²SCAN+rVV10 single point of the bulk crystal in our DFT code, with a search for lower electronic states (6 atoms): 3 s on 16 vCPUs (AMD EPYC).", "rev-vdW-DF2 single point of the bulk crystal in our DFT code, with a search for lower electronic states (6 atoms): 4 s on 16 vCPUs (AMD EPYC).", "RPBE single point of the bulk crystal in our DFT code, with a search for lower electronic states (6 atoms): 3 s on 16 vCPUs (AMD EPYC).", "HSE06-D3(BJ) single point of the bulk crystal in our DFT code, with a search for lower electronic states (6 atoms): 47 s on 16 vCPUs (AMD EPYC).", "ωB97M-V single point of the bulk crystal in our DFT code, with a search for lower electronic states (6 atoms): 15 s on one H200."]}